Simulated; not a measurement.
{"formula": "Sc2Hf4Ga3N3", "space_group": "C2/c", "property": "plasma frequency and Fermi velocity", "method": {"name": "r²SCAN", "program": "The DFT code and BoltzTraP2 26.3.1", "known_error": "In our tests on 28 metals, its plasma frequencies missed the measured ones by 13% in the median and were mostly too high, most of all in the magnets Fe and FeSn, at 1.7 and 2.6 times the measured."}, "notes": ["BoltzTraP2 interpolated the bands from 3383 irreducible k-points. The sums over the Fermi surface are at 300 K, without spin–orbit coupling. The plasma frequency is Drude's, unscreened. All electrons are taken to have one mean free path λ, which isn't calculated. Correlations that make electrons heavier are left out."], "values": {"plasma_frequency_eV": 3.32, "rms_fermi_velocity_1e5_m_per_s": 5.06, "resistivity_times_mean_free_path_1e-16_ohm_m2": 24.5, "lowest_plasma_frequency_eV": 1.97, "highest_plasma_frequency_eV": 3.83, "resistivity_times_mean_free_path_along_best_axis_1e-16_ohm_m2": 19.3, "resistivity_times_mean_free_path_along_worst_axis_1e-16_ohm_m2": 49.2}, "structure": {"cell": {"a": 9.689, "b": 5.596, "c": 14.121, "beta": 103.25}, "sites": [["Sc", "8f", 0.0512, 0.082, 0.9085], ["Hf", "8f", 0.1124, 0.4132, 0.0878], ["Hf", "8f", 0.2224, 0.4182, 0.4122], ["Ga", "4e", 0, 0.5617, 0.25], ["Ga", "8f", 0.178, 0.0942, 0.2508], ["N", "4c", 0.25, 0.25, 0], ["N", "8f", 0.084, 0.2516, 0.5]], "relaxed_in": "r²SCAN", "starting_structure": "a calculated one from the Open Quantum Materials Database"}, "ground_state": {"method": "r²SCAN", "program": "dft", "energy_above_hull_meV_per_atom": 98, "magnetic_order": "none"}, "notes_on_the_results": {"notes": ["The plasma frequency is 3.83 eV along a, 3.81 along b and 1.97 normal to the ab plane, with a root mean square of 3.32. On their own k-mesh, these sums have 0.26 states per eV and atom at the Fermi level.", "The resistivity times λ is 19.3 × 10⁻¹⁶ Ω m² along a, 19.8 along b and 49.2 normal to the ab plane, with a harmonic mean of 24.5."]}, "run_times": {"this_property": ["r²SCAN single point with band energies, 11 runs (24 atoms, 144 k-points): from 81 s (bands at 61 k-points) to 5.5 min (bands at 1,214 k-points) on 16 vCPUs (Intel Xeon), summing to 34 min.", "BoltzTraP2, band interpolation and Boltzmann transport, 4 runs (24 atoms, 7 bands): from 6 s (61 irreducible k-points) to 13 s (1,214 irreducible k-points) on 4 vCPUs (AMD EPYC), summing to 32 s.", "BoltzTraP2, band interpolation and Boltzmann transport (24 atoms, 7 bands, 3,383 irreducible k-points): 22 s on 32 vCPUs (AMD EPYC).", "Together these used 9.4 vCPU-hours."]}}